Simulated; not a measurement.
{"formula": "ZrNi4Cd", "space_group": "F-43m", "property": "relaxed structure and formation energy", "method": {"name": "r²SCAN", "program": "dft", "known_error": "On alloys and other crystals with few anions or none in our tests, it missed measured formation enthalpies by 0.05 eV per atom and volumes by 1.5% on average. Its competing phases and elements may have used any of our builds. Put on one zero, their energies agreed within 0.13 meV per atom in nine of ten, but about one magnetic run in fifty ended in another state."}, "notes": ["A learned potential took the relaxation's first steps, and DFT finished it. No distortion of lower symmetry was looked for, except any that an order of spins or orbitals brings, so the crystal may be unstable against one.", "The hull is built from a list of measured and predicted phases of these elements, in the same method. Most of those were relaxed by a learned potential and then loosely by DFT, which in a few left the potential's cell as it was.", "In our tests the cohesive energies of 22 transition metals missed by 0.4 eV per atom on average, and a compound carries its elements' errors in proportion.", "The states at the Fermi level are averaged over about 0.1 eV.", "The formation energy is relative to ω-Zr (lower in r²SCAN than its usual form), ferromagnetic fcc Ni and hcp Cd.", "Our list of phases has no other structure of this formula, so none was compared."], "values": {"formation_energy_eV_per_atom": -0.345, "energy_above_hull_meV_per_atom": 0, "cohesive_energy_eV_per_atom": 4.57, "band_gap_eV": 0.0, "states_at_fermi_level_per_eV_per_atom": 0.59, "unenhanced_sommerfeld_coefficient_mJ_per_K2_per_mol_of_atoms": 1.38, "density_g_per_cm3": 9.13, "volume_Å3_per_atom": 13.29, "magnetic_order": "none", "dimensions_of_bonding": 3, "is_polar": false, "nearest_neighbours_Å": {"Ni–Ni": 2.41, "Ni–Cd": 2.83, "Zr–Ni": 2.83}, "neighbours": {"Zr": "12 Ni at 2.83 Å and 4 Cd at 2.96 Å", "Ni": "6 Ni (3 at 2.41 and 3 at 2.43 Å), 3 Cd at 2.83 Å and 3 Zr at 2.83 Å [icosahedron]", "Cd": "12 Ni at 2.83 Å and 4 Zr at 2.96 Å"}, "lowest_mixture_of_other_formulas": [{"formula": "Zr2Ni7", "space_group": "C2/m", "share_of_atoms": 0.667, "formation_energy_eV_per_atom": -0.402, "structure_is_from": "the Materials Project"}, {"formula": "NiCd3", "space_group": "P4_2/mnm", "share_of_atoms": 0.222, "formation_energy_eV_per_atom": -0.032, "structure_is_from": "Alexandria"}, {"formula": "ZrNi5", "space_group": "F-43m", "share_of_atoms": 0.111, "formation_energy_eV_per_atom": -0.302, "structure_is_from": "the Materials Project"}], "energy_above_that_mixture_meV_per_atom": -36}, "structure": {"cell": {"a": 6.833}, "sites": [["Zr", "4a", 0, 0, 0], ["Ni", "16e", 0.6245, 0.6245, 0.6245], ["Cd", "4c", 0.25, 0.25, 0.25]], "relaxed_in": "r²SCAN", "before_relaxation": {"source": "a calculated one, made by putting other elements into a structure from the Materials Project or the Crystallography Open Database and relaxing it with the learned potential PET-OMat", "space_group": "F-43m", "cell": {"a": 6.886}, "sites": [["Zr", "4a", 0, 0, 0], ["Ni", "16e", 0.6246, 0.6246, 0.6246], ["Cd", "4c", 0.25, 0.25, 0.25]]}}, "notes_on_the_results": {"notes": ["The relaxed crystal is itself among the listed phases, one built by analogy with a form of ZrNi₄Zn.", "No lower state came from starting with parallel or opposed spins. The first, coarse run had moments, which died in the relaxation."]}, "run_times": {"relaxation_and_ground_state": ["The learned potential PET-OMat, first guess at the structure, which DFT may not use (6 atoms): 12 s on 4 vCPUs (AMD EPYC).", "r²SCAN single point, 12 runs: from 9 s (6 atoms, 5×5×5 k-mesh, spin-polarised) to 66 s (12 atoms, 216 k-points, spin-polarised, light settings) on 4 vCPUs (Intel Xeon), summing to 5.5 min.", "r²SCAN relaxation, 2 runs (6 atoms, 8×8×8 k-mesh, spin-polarised, 5 steps): 27 to 48 s each on 4 vCPUs (Intel Xeon).", "r²SCAN single point with band energies (6 atoms, 8×8×8 k-mesh, bands at 108 k-points): 17 s on 4 vCPUs (Intel Xeon).", "Together these used 29 vCPU-minutes."]}}